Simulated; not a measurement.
{"material": "amorphous Si₆₉Zr₁₅Y₉B₇ oxide", "family": "silicate glasses and oxynitrides", "design": {"base": "Si", "second": "B", "second_percent": 7, "third": "Y", "third_percent": 9, "fourth": "Zr", "fourth_percent": 15, "nitrogen": 0}, "nominal_atomic_percent": {"B": 2.4, "O": 65.75, "Si": 23.63, "Y": 3.08, "Zr": 5.14}, "method": "One cell of this glass, which learned potentials quenched from the melt and DFT then relaxed. One cell's values scatter about the glass's. Springs kept the hot anions from pairing. So fast a quench leaves more disorder than a real glass has, and the composition may really crystallise or unmix. VASP then calculated the cells in r²SCAN+rVV10 at one k-point, without spin. A cell counts as relaxed if no force is over 0.15 eV/Å. A learned potential proposes how the ions follow a strain or a field, and directions in which it slides are pinned. That can leave one cell's modulus a fifth too high. The moduli are Voigt's averages, an upper bound. Neighbours are counted within 1.32 times the cation's usual distance to its three nearest anions, and their means are over the cations. The mean bond length averages each kind of bond's median. The formation energy is from the elements' crystals and molecules, whose runs had their own cutoff and k-meshes, with no correction. The electrons' responses are plain r²SCAN's. The spectrum is of independent electrons on a finer mesh, with the empty bands raised by HSE06's shift. Tauc's line is fitted where α is 30,000 to 200,000 per cm, and no gap is given where it ends well below the cells' lowest transitions. The index is at 633 nm, from ε∞ in a finite field, with that spectrum's dispersion.", "check_against_measurements": {"summary": "Against measurements on dense films and bulk glasses of oxides and oxynitrides, this method's mean error, and its root-mean-square error in a change, were: density 1% low and 5% (45 cases); Young's modulus 18% low and 21% (29 cases); index 1% high and 3% (34 cases); dielectric constant κ 3% low and 37% (76 cases); Tauc gap 13% low and 23% (31 cases, and 1 with no value). Over amorphous materials of all sorts, they were 1% high and 2% for 50 bond lengths, and 1% high and 13% for 53 coordination numbers. No formation energy or thermal conductivity was compared.", "properties": {"density": {"bar": "met", "least_change_taken_as_resolved": "12%"}, "Young's modulus": {"bar": "missed, with an error in a change of 21% (23% among films), against a bar of 11% and 64% for predicting no change", "least_change_taken_as_resolved": "26%"}, "refractive index": {"bar": "missed, with an error in a change of 4.1% among films, against a bar of 3.5% and 19% for predicting no change", "least_change_taken_as_resolved": "7%"}, "dielectric constant κ": {"bar": "missed, with an error in a change of 37% (45% among films), against a bar of 15% and 90% for predicting no change", "least_change_taken_as_resolved": "45%"}, "Tauc gap": {"bar": "missed, with an error in a change of 23%, against a bar of 9% and 39% for predicting no change", "least_change_taken_as_resolved": "26%"}, "mean bond length": {"bar": "missed, with an error in a change of 2.7% among films, against a bar of 2% and 22% for predicting no change", "least_change_taken_as_resolved": "4%"}, "mean coordination number": {"bar": "missed, with an error in a change of 13% (15% among films), against a bar of 10% and 69% for predicting no change", "least_change_taken_as_resolved": "17%"}}}, "atoms_in_the_cell": {"B": 3, "O": 67, "Si": 24, "Y": 3, "Zr": 5}, "density_g_per_cm3": 2.903, "youngs_modulus_gpa": 59.334, "mean_coordination": 4.286, "mean_bond_length_angstrom": 1.774, "formation_energy_ev_per_atom": -3.076, "static_dielectric_constant": 6.136, "refractive_index": 1.613, "tauc_gap_ev": 6.288, "bulk_modulus_gpa": 37.529, "shear_modulus_gpa": 23.993, "electronic_dielectric_constant": 2.561, "hse06_gap_between_levels_at_gamma_ev": 5.89, "failures": [], "structure_from_the_learned_potential": {"cubic_cell_side_angstrom": 11.295, "positions_angstrom": {"B": [[2.298, 9.68, 1.568], [7.06, 5.263, 0.774], [2.81, 3.023, 10.981]], "O": [[9.88, 10.316, 2.257], [3.868, 5.722, 0.918], [1.216, 1.182, 2.577], [10.722, 10.005, 9.439], [8.051, 7.738, 3.706], [10.711, 7.62, 10.627], [5.033, 7.532, 10.09], [1.601, 3.742, 2.197], [5.892, 2.4, 6.277], [5.417, 5.202, 6.729], [8.251, 1.51, 5.72], [4.393, 3.908, 2.87], [7.115, 8.712, 8.252], [4.899, 7.735, 7.545], [2.995, 8.588, 1.223], [2.012, 0.489, 4.981], [9.872, 7.339, 1.853], [1.57, 10.42, 0.664], [4.86, 3.338, 8.549], [4.068, 3.131, 0.266], [0.617, 9.078, 7.127], [1.966, 6.42, 9.656], [3.771, 3.445, 5.883], [10.906, 0.612, 7.538], [1.612, 4.846, 5.061], [8.768, 3.188, 10.712], [0.228, 4.419, 8.832], [6.126, 4.271, 0.909], [8.492, 3.766, 4.449], [7.516, 5.394, 10.775], [5.478, 9.945, 0.64], [7.54, 5.948, 1.825], [10.57, 8.104, 5.222], [10.142, 4.723, 6.416], [11.135, 6.715, 7.784], [6.096, 0.836, 10.518], [1.452, 2.636, 6.7], [10.786, 2.71, 4.823], [10.557, 5.174, 3.778], [1.306, 7.331, 3.748], [5.157, 9.934, 9.258], [8.796, 0.896, 0.657], [2.375, 4.976, 7.525], [6.588, 2.153, 3.685], [5.921, 7.101, 5.114], [7.288, 10.921, 2.308], [7.042, 11.255, 7.349], [1.458, 0.234, 9.418], [3.834, 0.971, 3.248], [10.066, 5.269, 0.169], [10.884, 10.588, 5.1], [2.249, 9.016, 9.901], [5.829, 8.985, 3.197], [10.456, 1.349, 9.968], [1.918, 2.139, 0.182], [7.546, 2.403, 8.273], [10.802, 2.532, 1.042], [9.221, 9.626, 7.03], [0.916, 6.396, 1.197], [3.386, 6.824, 5.743], [7.525, 8.487, 1.24], [7.059, 9.373, 5.585], [9.13, 5.185, 8.847], [2.514, 3.867, 9.972], [9.011, 1.361, 3.215], [3.633, 11.288, 10.74], [2.159, 10.082, 2.914]], "Si": [[10.587, 9.403, 6.189], [4.525, 4.311, 1.315], [5.586, 8.437, 8.821], [8.26, 7.377, 2.147], [1.045, 2.403, 1.532], [5.182, 10.851, 10.602], [1.762, 4.914, 9.037], [6.491, 9.614, 1.833], [8.805, 0.174, 2.121], [8.111, 2.196, 4.246], [10.45, 5.253, 7.91], [8.981, 4.786, 10.393], [10.761, 6.674, 0.595], [9.755, 1.96, 11.251], [11.157, 0.218, 9.063], [2.228, 10.587, 10.457], [10.021, 4.126, 4.885], [7.238, 1.544, 6.992], [2.207, 3.942, 6.253], [2.333, 0.368, 3.428], [4.861, 6.703, 6.283], [6.689, 8.318, 4.425], [7.607, 9.747, 7.076], [5.039, 3.656, 7.024]], "Y": [[11.173, 9.057, 3.352], [6.352, 2.813, 10.019], [1.299, 7.059, 5.907]], "Zr": [[0.427, 8.335, 9.085], [0.313, 1.211, 5.801], [4.759, 2.455, 4.138], [3.299, 7.268, 11.043], [1.067, 5.477, 3.078]]}}, "structure_relaxed_by_dft": {"cubic_cell_side_angstrom": 11.268, "positions_angstrom": {"B": [[2.285, 9.666, 1.566], [7.036, 5.247, 0.791], [2.79, 3.0, 10.962]], "O": [[9.862, 10.288, 2.228], [3.842, 5.692, 0.938], [1.199, 1.198, 2.592], [10.705, 9.991, 9.421], [8.057, 7.748, 3.698], [10.653, 7.606, 10.575], [5.031, 7.482, 10.086], [1.612, 3.751, 2.145], [5.869, 2.362, 6.275], [5.417, 5.163, 6.711], [8.25, 1.526, 5.716], [4.371, 3.884, 2.899], [7.119, 8.681, 8.26], [4.913, 7.689, 7.534], [2.985, 8.571, 1.23], [2.037, 0.528, 4.982], [9.849, 7.323, 1.834], [1.567, 10.413, 0.656], [4.832, 3.323, 8.551], [4.048, 3.101, 0.286], [0.638, 9.075, 7.109], [1.94, 6.416, 9.633], [3.756, 3.412, 5.888], [10.858, 0.612, 7.502], [1.62, 4.824, 5.038], [8.734, 3.189, 10.682], [0.212, 4.411, 8.803], [6.101, 4.252, 0.924], [8.478, 3.772, 4.415], [7.485, 5.39, 10.761], [5.44, 9.919, 0.648], [7.524, 5.924, 1.844], [10.548, 8.081, 5.219], [10.12, 4.726, 6.377], [11.099, 6.712, 7.756], [6.112, 0.816, 10.485], [1.418, 2.633, 6.702], [10.785, 2.731, 4.77], [10.555, 5.199, 3.738], [1.323, 7.328, 3.741], [5.136, 9.884, 9.242], [8.754, 0.9, 0.649], [2.373, 4.962, 7.512], [6.571, 2.139, 3.68], [5.933, 7.06, 5.103], [7.267, 10.884, 2.312], [7.036, 11.228, 7.342], [1.461, 0.251, 9.37], [3.833, 0.949, 3.195], [10.047, 5.256, 0.152], [10.868, 10.563, 5.071], [2.249, 9.001, 9.878], [5.809, 8.951, 3.199], [10.432, 1.362, 9.939], [1.895, 2.105, 0.172], [7.529, 2.416, 8.263], [10.757, 2.535, 1.048], [9.212, 9.603, 7.025], [0.931, 6.417, 1.17], [3.393, 6.793, 5.729], [7.489, 8.454, 1.227], [7.044, 9.349, 5.587], [9.084, 5.187, 8.809], [2.498, 3.872, 9.974], [8.998, 1.351, 3.21], [3.631, 0.016, 10.694], [2.13, 10.065, 2.914]], "Si": [[10.572, 9.39, 6.177], [4.5, 4.279, 1.339], [5.585, 8.389, 8.817], [8.239, 7.359, 2.141], [1.031, 2.397, 1.522], [5.173, 10.82, 10.574], [1.748, 4.904, 9.023], [6.462, 9.583, 1.832], [8.78, 0.171, 2.108], [8.098, 2.197, 4.233], [10.411, 5.25, 7.877], [8.945, 4.785, 10.358], [10.736, 6.665, 0.575], [9.718, 1.963, 11.22], [11.129, 0.233, 9.032], [2.226, 10.579, 10.421], [10.01, 4.143, 4.84], [7.23, 1.541, 6.985], [2.198, 3.924, 6.244], [2.327, 0.374, 3.421], [4.868, 6.666, 6.267], [6.682, 8.295, 4.425], [7.598, 9.717, 7.079], [5.026, 3.626, 7.022]], "Y": [[11.117, 9.008, 3.33], [6.327, 2.802, 10.017], [1.312, 7.052, 5.894]], "Zr": [[0.431, 8.318, 9.06], [0.3, 1.217, 5.766], [4.743, 2.408, 4.153], [3.285, 7.243, 11.035], [1.11, 5.479, 3.058]]}}, "run_times": ["melt and quench on the learned potential PET-MAD-S 1.6 (with VASP's single points, to correct its pressure), 6 runs (100 to 102 atoms): 5,758 to 8,012 s each on 4 vCPUs (AMD EPYC).", "r²SCAN+rVV10 relaxation in VASP, 6 runs (100 to 102 atoms): 337 to 1,349 s each on 16 vCPUs (AMD EPYC, Intel Xeon).", "r²SCAN response to a field in VASP, 4 runs (100 to 102 atoms): 1,146 to 2,161 s each on 16 vCPUs (AMD EPYC, Intel Xeon).", "r²SCAN+rVV10 force constants in VASP, 4 runs (100 to 102 atoms): 416 to 965 s each on 16 vCPUs (AMD EPYC, Intel Xeon).", "r²SCAN+rVV10 elastic constants in VASP, 6 runs (100 to 102 atoms): 692 to 1,207 s each on 16 vCPUs (AMD EPYC, Intel Xeon).", "HSE06 levels in VASP, 4 runs (100 to 102 atoms): 198 to 308 s each on 16 vCPUs (AMD EPYC, Intel Xeon).", "r²SCAN optical spectrum in VASP, 4 runs (100 to 102 atoms): 542 to 830 s each on 16 vCPUs (AMD EPYC, Intel Xeon).", "r²SCAN response to a field in VASP (again, by damped steps, as the Born charges had missed their sum rule), 2 runs (100 to 102 atoms): 1,642 to 3,893 s each on 16 vCPUs (AMD EPYC)."]}